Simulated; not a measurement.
{"formula": "V3Ni4Ga2", "space_group": "P-3m1", "property": "relaxed structure and formation energy", "method": {"name": "r²SCAN", "program": "dft", "known_error": "On magnetic metals in our tests, it missed measured formation enthalpies by 0.08 eV per atom and volumes by 2% on average. Its competing phases and elements may have used any of our builds. Put on one zero, their energies agreed within 0.13 meV per atom in nine of ten, but about one magnetic run in fifty ended in another state."}, "notes": ["A learned potential took the relaxation's first steps, and DFT finished it. No distortion of lower symmetry was looked for, except any that an order of spins or orbitals brings, so the crystal may be unstable against one.", "The hull is built from a list of measured and predicted phases of these elements, in the same method. Most of those were relaxed by a learned potential and then loosely by DFT, which in a few left the potential's cell as it was.", "In our tests the cohesive energies of 22 transition metals missed by 0.4 eV per atom on average, and a compound carries its elements' errors in proportion.", "The states at the Fermi level are averaged over about 0.1 eV.", "A label such as V1 counts that element's sites, in the structure's order.", "The formation energy is relative to bcc V, ferromagnetic fcc Ni and α-Ga.", "Our list of phases has no other structure of this formula, so none was compared.", "r²SCAN can give a metal moments that are too large, or that the real one lacks, and can choose the wrong order."], "caution": "Some of these results are doubtful; see the notes after them.", "structure": {"cell": {"a": 4.059, "c": 7.606}, "sites": [["V", "1a", 0, 0, 0], ["V", "2d", "1/3", "2/3", 0.4334], ["Ni", "2c", 0, 0, 0.3341], ["Ni", "2d", "1/3", "2/3", 0.0979], ["Ga", "2d", "1/3", "2/3", 0.7784]], "relaxed_in": "r²SCAN", "before_relaxation": {"source": "a calculated one from the Alexandria database", "space_group": "P-3m1", "cell": {"a": 4.089, "c": 7.684}, "sites": [["V", "1a", 0, 0, 0], ["V", "2d", "1/3", "2/3", 0.4317], ["Ni", "2c", 0, 0, 0.3386], ["Ni", "2d", "1/3", "2/3", 0.0963], ["Ga", "2d", "1/3", "2/3", 0.7763]]}}, "values": {"formation_energy_eV_per_atom": -0.276, "energy_above_hull_meV_per_atom": 30, "cohesive_energy_eV_per_atom": 4.53, "band_gap_eV": 0.0, "states_at_fermi_level_per_eV_per_atom": 0.48, "unenhanced_sommerfeld_coefficient_mJ_per_K2_per_mol_of_atoms": 1.12, "density_g_per_cm3": 8.07, "volume_Å3_per_atom": 12.06, "magnetic_order": "antiferromagnetic", "kind_of_order_is_decided_in_this_method": false, "net_moment_μB_per_formula_unit": 0.0, "dimensions_of_bonding": 3, "is_polar": false, "nearest_neighbours_Å": {"Ni–Ga": 2.43, "V–Ni": 2.46}, "neighbours": {"V1": "8 Ni (6 at 2.46 and 2 at 2.54 Å) and 6 Ga at 2.89 Å", "V2": "7 Ni (3 at 2.46, 1 at 2.55 and 3 at 2.94 Å), 3 V at 2.55 Å and 4 Ga (1 at 2.62 and 3 at 2.84 Å)", "Ni1": "7 V (3 at 2.46, 1 at 2.54 and 3 at 2.94 Å), 3 Ga at 2.49 Å and 1 Ni at 2.52 Å", "Ni2": "4 Ga (1 at 2.43 and 3 at 2.52 Å), 4 V (3 at 2.46 and 1 at 2.55 Å) and 3 Ni at 2.78 Å", "Ga": "7 Ni (1 at 2.43, 3 at 2.49 and 3 at 2.52 Å) and 7 V (1 at 2.62, 3 at 2.84 and 3 at 2.89 Å)"}, "lowest_mixture_of_other_formulas": [{"formula": "VNiGa", "space_group": "P6_3/mmc", "share_of_atoms": 0.667, "formation_energy_eV_per_atom": -0.346, "structure_is_from": "Alexandria"}, {"formula": "VNi2", "space_group": "Immm", "share_of_atoms": 0.333, "formation_energy_eV_per_atom": -0.226, "structure_is_from": "the Materials Project"}], "energy_above_that_mixture_meV_per_atom": 30}, "notes_on_the_results": {"notes": ["The magnetic order is undecided, since the lowest states are too close to rank with confidence."]}, "run_times": {"relaxation_and_ground_state": ["The learned potential PET-OMat, first guess at the structure, which DFT may not use (9 atoms): 7 s on 4 vCPUs (Intel Xeon).", "r²SCAN single point, 10 runs (9 atoms): from 8 s (450 k-points, light settings) to 36 s (450 k-points, spin-polarised, light settings) on 4 vCPUs (AMD EPYC), summing to 3.4 min.", "r²SCAN single point, 16 runs (spin-polarised): from 10 s (18 atoms, 225 k-points, light settings) to 64 s (36 atoms, 144 k-points, light settings) on 16 vCPUs (AMD EPYC), summing to 5.9 min.", "r²SCAN relaxation, 2 runs (spin-polarised, 5 steps): 14 s (9 atoms, 405 k-points) and 44 s (18 atoms, 588 k-points) on 16 vCPUs (AMD EPYC).", "r²SCAN single point with band energies (18 atoms, 588 k-points, bands at 155 k-points, spin-polarised): 59 s on 16 vCPUs (AMD EPYC).", "Together these used 2.3 vCPU-hours."]}}